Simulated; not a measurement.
{"formula": "La2ZnSb4", "space_group": "P-4m2", "property": "Bader charges", "method": {"name": "r²SCAN+rVV10, with Bader's analysis of the density", "program": "our DFT code", "known_error": "In our tests on over 100 crystals, our DFT code's and VASP's mean charges of an element differed by 0.01 e in the median, and by about 0.3 e at most, in perchlorates, where our DFT code's match a calculation with all the electrons."}, "notes": ["Sites are numbered by element in the order of the structure's list, and are given only where an element's atoms differ by 0.05 e or more.", "A Bader charge is not an oxidation state: in a salt it's usually smaller, and in an alloy it also counts how the atoms share the space.", "Our own script averages the atoms' charges, and gives any maximum of the density on a bond between two like atoms of a non-metal or metalloid to those atoms.", "Electrons between the atoms, as in an electride, count as an atom's unless the density has a maximum there.", "The values leave out spin–orbit coupling."], "values": {"mean_charges_e": {"La": 1.52, "Zn": 0.07, "Sb": -0.78}, "charges_of_unlike_sites_e": {"Sb1": -0.57, "Sb2": -0.56, "Sb3": -0.99}, "mean_basin_volumes_Å3": {"La": 23.1, "Zn": 16.8, "Sb": 34.0}}, "structure": {"cell": {"a": 4.412, "c": 10.22}, "sites": [["La", "2g", 0, 0.5, 0.2475], ["Zn", "1a", 0, 0, 0], ["Sb", "1c", 0.5, 0.5, 0.5], ["Sb", "1d", 0, 0, 0.5], ["Sb", "2g", 0, 0.5, 0.854]], "relaxed_in": "r²SCAN+rVV10", "starting_structure": "a calculated one from the Materials Project"}, "ground_state": {"method": "r²SCAN+rVV10", "program": "our DFT code", "energy_above_hull_meV_per_atom": 0, "magnetic_order": "none"}, "run_times": {"this_property": ["Our DFT code, r²SCAN+rVV10 single point with Bader charges (7 atoms, 432 k-points): 35 s on 4 vCPUs (AMD EPYC)."]}}